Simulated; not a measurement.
{"material": "Ta(110) on BaO-ended BaZrO₃(001) (cubic perovskite structure)", "family": "metal films on oxides and halides", "design": {"metal": "Ta(110)", "substrate": "BaZrO3(001):BaO"}, "interface": "Ta(110) on BaO-ended BaZrO₃(001) (cubic perovskite structure)", "metal_structure": "bcc", "model": "A clean film on a clean face, at 0 K. It is strained to a common cell with at least six of its atoms to a layer, and never to a smaller one or a multiple of that, even where the two lattices match, so it usually meets the face at many different sites. The work of adhesion is the work to part them, or twice the metal's surface energy if that is less. The contact angle follows from it by the Young–Dupré equation.", "method": "r²SCAN+rVV10 with PAW at 450 eV, in the DFT code. The learned potential PET-MAD searched for the face's reconstruction and the film's placing, and DFT relaxed the lowest that it found, with the ceramic's lower half held and the film's outer layers rigid. There is no dipole correction. Each material's crystal and surface energy, and an insulator's band edges, were calculated once beforehand, and aren't among this design's timed runs.", "check_against_measurements": {"summary": "The work of adhesion was compared with published wetting, mostly read at second hand (Harding 1970, Ogino 1973, Li 1992, Gladkikh 2015, and others). Nearly all is of liquid drops, whose works were divided by 0.78, the median ratio of the liquids' measured tensions to the calculated surface energies. On 46 pairs, changes were 0.73 J/m² off, against 0.84 for predicting none, but changes of substrate alone were no better than predicting none, and Fe, Co and Ni on silica came out about 1 J/m² too low. So the least change is supported only for a change of metal. A single contact angle, fitted to all pairs, does better, at 0.60. Pairs that reacted in the laboratory were left out, though some are allowed here, such as Ti on MgO. The angle was not scored, and the height and the barrier are unchecked. Three pairs that were found later, on Y₂O₃ and BaTiO₃, were missed by 0.4 to 0.6 J/m², and leave those figures nearly as they are. Only 16 of the listed crystals were compared, so the rest are unchecked, as are films of Sb, Bi and compounds.", "properties": {"work of adhesion": {"bar": "missed, with an error in a change of 0.73 J/m² where at most 0.45 was allowed, and 73% of signs right where 80% were needed", "least_change_taken_as_resolved": "0.8 J/m²"}}, "failed": {"a work of adhesion's change between two substrates": "an error in a change of 0.68 J/m², against a bar of 0.45 and 0.60 for predicting no change"}}, "warnings": ["A barrier below about 1 eV may be no barrier at all, since r²SCAN's Fermi level stops near its own conduction edge, which lies up to 0.8 eV below HSE06's."], "work_of_adhesion_J_per_m2": 1.08, "work_to_part_J_per_m2": 1.08, "work_to_part_before_sides_relax_J_per_m2": 2.3, "work_to_part_by_PET_MAD_J_per_m2": 0.83, "given_back_as_sides_relax_J_per_m2": {"film": 0.9, "ceramic": 0.32}, "contact_angle_degrees": 128, "metal_surface_energy_J_per_m2": 2.86, "ceramic_surface_energy_mean_of_both_faces_J_per_m2": 1.36, "first_layer_above_highest_ceramic_atom_angstrom": 2.44, "first_layer_to_nearest_ceramic_atom": {"Ta–Ba": {"least_angstrom": 3.07, "mean_angstrom": 3.32, "film_atoms": 9, "film_atoms_near_the_least": 6, "near_means_within_angstrom": 0.35}, "Ta–O": {"least_angstrom": 2.08, "mean_angstrom": 2.99, "film_atoms": 9, "film_atoms_near_the_least": 4, "near_means_within_angstrom": 0.35}, "Ta–Zr": {"least_angstrom": 4.25, "mean_angstrom": 4.89, "film_atoms": 9, "film_atoms_near_the_least": 4, "near_means_within_angstrom": 0.35}}, "in_the_top_angstrom_of_a_cell_of_the_bare_face": "1 O and 1 Ba", "area_angstrom2": 70.3, "film_principal_strains": [0.039, -0.0205], "angle_as_laid_between_film_shortest_in_plane_bond_and_face_shortest_repeat_degrees": 0.0, "k_mesh": [3, 3, 1], "electron_barrier_with_HSE06_edges_eV": 0.49, "ceramic_HSE06_gap_on_its_mesh_eV": 4.71, "barrier_range_over_the_middle_atoms_eV": 0.93, "barrier_definition": "The bulk's HSE06 conduction edge, lined up on the electrostatic potential at the slab's middle atoms, less the slab's r²SCAN+rVV10 Fermi level. The range is the span of those atoms' line-ups. That span is between single sites of a thin, relaxed slab, and isn't the mean's error. In 173 test designs the innermost atoms alone moved the mean by at most about 0.25 eV.", "bulk_HSE06_and_r2SCAN_edges_seconds_on_16_CPUs": 10, "structure_relaxed_by_PET_MAD": {"cell_angstrom": [[8.387, 0.0, 0.0], [0.0, 8.387, 0.0], [0.0, 0.0, 26.802]], "elements": ["Ba", "Ba", "Ba", "Ba", "O", "O", "O", "O", "Zr", "Zr", "Zr", "Zr", "O", "O", "O", "O", "O", "O", "O", "O", "Ba", "Ba", "Ba", "Ba", "O", "O", "O", "O", "Zr", "Zr", "Zr", "Zr", "O", "O", "O", "O", "O", "O", "O", "O", "Ta", "Ta", "Ta", "Ta", "Ta", "Ta", "Ta", "Ta", "Ta", "Ta", "Ta", "Ta", "Ta", "Ta", "Ta", "Ta", "Ta", "Ta", "Ta", "Ta", "Ta", "Ta", "Ta", "Ta", "Ta", "Ta", "Ta", "Ta", "Ta", "Ta", "Ta", "Ta", "Ta", "Ta", "Ta", "Ta"], "positions_angstrom": [[8.527, 0.009, 11.387], [8.248, 4.193, 11.382], [4.181, 0.027, 11.558], [4.206, 4.163, 11.557], [1.906, 5.915, 11.796], [1.868, 2.3, 11.78], [6.486, 6.67, 11.795], [6.524, 1.906, 11.781], [2.094, 6.238, 9.618], [2.09, 2.121, 9.592], [6.292, 6.348, 9.618], [6.295, 2.077, 9.593], [0.001, 6.291, 9.539], [0.001, 2.097, 9.514], [4.194, 6.292, 9.748], [4.194, 2.096, 9.722], [2.154, -0.015, 9.668], [2.128, 4.178, 9.5], [6.262, 0.018, 9.502], [6.234, 4.211, 9.666], [0.0, 0.0, 7.491], [0.0, 4.193, 7.491], [4.193, 0.0, 7.491], [4.193, 4.193, 7.491], [2.097, 6.29, 7.491], [2.097, 2.097, 7.491], [6.29, 6.29, 7.491], [6.29, 2.097, 7.491], [2.097, 6.29, 5.516], [2.097, 2.097, 5.516], [6.29, 6.29, 5.516], [6.29, 2.097, 5.516], [8.386, 6.29, 5.502], [8.386, 2.097, 5.502], [4.193, 6.29, 5.502], [4.193, 2.097, 5.502], [2.096, 8.386, 5.5], [2.096, 4.193, 5.5], [6.29, 8.386, 5.5], [6.29, 4.193, 5.5], [9.633, 8.149, 14.531], [6.736, 7.07, 13.84], [12.583, 6.295, 14.626], [10.03, 10.853, 13.81], [6.753, 10.122, 13.809], [12.509, 9.11, 14.549], [10.046, 5.516, 13.838], [7.15, 12.826, 14.528], [12.656, 11.865, 14.546], [11.147, 7.259, 16.678], [8.389, 6.294, 16.51], [5.632, 5.326, 16.676], [11.13, 10.058, 16.633], [8.303, 9.108, 16.582], [5.593, 8.129, 16.624], [11.181, 12.841, 16.621], [8.467, 11.863, 16.588], [5.645, 10.914, 16.636], [9.783, 8.155, 18.972], [6.988, 7.223, 18.972], [12.579, 6.291, 18.972], [9.783, 10.95, 18.972], [6.988, 10.018, 18.972], [12.579, 9.086, 18.972], [9.783, 5.359, 18.972], [6.988, 12.814, 18.972], [12.579, 11.882, 18.972], [11.181, 7.223, 21.302], [8.386, 6.291, 21.302], [5.59, 5.359, 21.302], [11.181, 10.018, 21.302], [8.386, 9.086, 21.302], [5.59, 8.155, 21.302], [11.181, 12.814, 21.302], [8.386, 11.882, 21.302], [5.59, 10.95, 21.302]]}, "structure_relaxed_by_DFT": {"cell_angstrom": [[8.387, 0.0, 0.0], [0.0, 8.387, 0.0], [0.0, 0.0, 26.802]], "elements": ["Ba", "Ba", "Ba", "Ba", "O", "O", "O", "O", "Zr", "Zr", "Zr", "Zr", "O", "O", "O", "O", "O", "O", "O", "O", "Ba", "Ba", "Ba", "Ba", "O", "O", "O", "O", "Zr", "Zr", "Zr", "Zr", "O", "O", "O", "O", "O", "O", "O", "O", "Ta", "Ta", "Ta", "Ta", "Ta", "Ta", "Ta", "Ta", "Ta", "Ta", "Ta", "Ta", "Ta", "Ta", "Ta", "Ta", "Ta", "Ta", "Ta", "Ta", "Ta", "Ta", "Ta", "Ta", "Ta", "Ta", "Ta", "Ta", "Ta", "Ta", "Ta", "Ta", "Ta", "Ta", "Ta", "Ta"], "positions_angstrom": [[8.528, 0.002, 11.387], [8.245, 4.192, 11.387], [4.226, 0.023, 11.51], [4.16, 4.168, 11.509], [1.918, 5.935, 11.761], [1.855, 2.282, 11.753], [6.47, 6.645, 11.76], [6.529, 1.908, 11.754], [2.091, 6.242, 9.634], [2.085, 2.114, 9.602], [6.295, 6.338, 9.635], [6.301, 2.079, 9.602], [0.0, 6.289, 9.523], [-0.0, 2.097, 9.491], [4.193, 6.29, 9.702], [4.193, 2.096, 9.687], [2.146, -0.014, 9.639], [2.116, 4.176, 9.481], [6.27, 0.018, 9.48], [6.24, 4.206, 9.639], [0.0, 0.0, 7.491], [0.0, 4.193, 7.491], [4.193, 0.0, 7.491], [4.193, 4.193, 7.491], [2.097, 6.29, 7.491], [2.097, 2.097, 7.491], [6.29, 6.29, 7.491], [6.29, 2.097, 7.491], [2.097, 6.29, 5.516], [2.097, 2.097, 5.516], [6.29, 6.29, 5.516], [6.29, 2.097, 5.516], [8.386, 6.29, 5.502], [8.386, 2.097, 5.502], [4.193, 6.29, 5.502], [4.193, 2.097, 5.502], [2.096, 8.386, 5.5], [2.096, 4.193, 5.5], [6.29, 8.386, 5.5], [6.29, 4.193, 5.5], [9.564, 8.151, 14.486], [6.756, 7.086, 13.853], [12.58, 6.292, 14.53], [10.026, 10.866, 13.809], [6.745, 10.099, 13.811], [12.495, 9.094, 14.5], [10.02, 5.498, 13.851], [7.206, 12.818, 14.486], [12.66, 11.876, 14.5], [11.135, 7.235, 16.617], [8.386, 6.289, 16.463], [5.637, 5.346, 16.618], [11.126, 10.044, 16.56], [8.311, 9.111, 16.558], [5.582, 8.143, 16.563], [11.189, 12.824, 16.565], [8.461, 11.855, 16.555], [5.644, 10.922, 16.558], [9.785, 8.154, 18.856], [6.989, 7.222, 18.856], [12.58, 6.29, 18.856], [9.785, 10.95, 18.856], [6.989, 10.018, 18.856], [12.58, 9.086, 18.856], [9.785, 5.359, 18.856], [6.989, 12.813, 18.856], [12.58, 11.881, 18.856], [11.182, 7.222, 21.186], [8.387, 6.29, 21.186], [5.591, 5.359, 21.186], [11.182, 10.018, 21.186], [8.387, 9.086, 21.186], [5.591, 8.154, 21.186], [11.182, 12.813, 21.186], [8.387, 11.881, 21.186], [5.591, 10.95, 21.186]]}, "run_times": ["search of a film's placings with PET-MAD (76 atoms): 55 s on 16 vCPUs (AMD EPYC).", "r²SCAN+rVV10 relaxation of a slab, 5 runs (36 to 76 atoms): 26 to 152 s each on 16 vCPUs (AMD EPYC).", "r²SCAN+rVV10 levels of a slab (76 atoms): 45 s on 16 vCPUs (AMD EPYC)."]}